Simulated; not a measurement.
{"formula": "TaRuSb", "space_group": "F-43m", "property": "refractive index and optical absorption", "method": {"name": "r²SCAN by independent particles, moved to HSE06's gap, without excitons, local fields, phonons or spin–orbit coupling", "program": "dft", "known_error": "In our tests on 54 crystals with direct gaps over 1.2 eV, it missed the refractive index measured below the gap by 3% on average, while Abbe numbers were about a quarter too high, and absorption near the edge was often only half the measured."}, "notes": ["The onsets share the error of HSE06's gap. In our tests on 13 compounds of Ru, Rh or Os without moments, to which it gave under 2.3 eV, HSE06's gap was always wider than the measured one, by 0.35 eV on average.", "Coordinates of k are in the reciprocal axes of the conventional cell."], "caution": "Some of these results are doubtful; see the notes after them.", "values": {"refractive_index_at_long_wavelengths": 4.03, "electronic_permittivity": 16.2, "refractive_index_at_589_nm": 4.9, "abbe_number": null, "onset_of_direct_absorption_at_1_per_μm_eV": 2.6, "onset_above_band_gap_eV": 1.29, "onset_of_direct_absorption_at_10_per_μm_eV": 2.6, "direct_absorption_at_589_nm_per_μm": 0, "efficiency_of_an_ideal_solar_cell_0.5_μm_thick_by_direct_absorption_percent": 4.4}, "structure": {"cell": {"a": 6.154}, "sites": [["Ta", "4a", 0, 0, 0], ["Ru", "4c", 0.25, 0.25, 0.25], ["Sb", "4b", 0.5, 0.5, 0.5]], "relaxed_in": "r²SCAN", "starting_structure": "a calculated one from the Materials Project"}, "ground_state": {"method": "r²SCAN", "program": "dft", "energy_above_hull_meV_per_atom": 0, "magnetic_order": "none"}, "notes_on_the_results": {"notes": ["Every transition is moved up by 0.44 eV, which makes the least direct gap 2.60 eV, as in HSE06. The band gap in HSE06 is 1.30 eV, and without phonons nothing is absorbed between the two.", "The transition across r²SCAN's least direct gap, at a point near k = (1, 0.08, 0), is allowed: its Kane energy 2|p|²/m is 1.4 eV, as a mean over polarisations.", "Up to 10 eV, the mean ε₂, smoothed, has peaks of 33 at 2.8 eV and 22 at 5.1 eV.", "The index rises by 1.8127 from 656 to 486 nm, for an Abbe number of 2.2, which doesn't count, since the crystal absorbs at or near those wavelengths.", "Sunlight (AM1.5G) offers 35.8 mA/cm² above the band gap of 1.30 eV, of which a film 500 nm thick on a mirror, with no reflection at its front, absorbs 5.1. With only the radiative loss of a perfect absorber with that gap, a film's efficiency would be 4.4%. That counts only direct absorption. With so indirect a gap a real film also absorbs with a phonon's help, as silicon does, and could be far more efficient.", "Spin–orbit coupling, which is left out, narrows the least direct gap by 0.08 eV, and may move the onsets by as much.", "The remaining notes are on the crystal's structure and ground state.", "Without spin–orbit coupling, a narrow gap in r²SCAN of a compound of Sb, Te, Hg or Tl can be too wide as well as too narrow."]}, "run_times": {"this_property": ["HSE06 single point with band energies (3 atoms, 6×6×6 k-mesh, bands at 3 k-points): 12 s on 16 vCPUs (AMD EPYC).", "r²SCAN single point with independent-particle optics, 2 runs (3 atoms, 7×7×7 k-mesh): 5 s (1 k-point for the optics, 16 empty bands) and 11 s (23 empty bands) on 4 vCPUs (AMD EPYC).", "Together these used 4.3 vCPU-minutes."]}}